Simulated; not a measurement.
{"formula": "CuSbSe2", "space_group": "Pnma", "property": "point defect", "of": {"defect": "Cu vacancy"}, "method": {"name": "r²SCAN+rVV10 supercell at one k-point, searched from several starting structures in PBEsol, corrected for its size, and set against HSE06's band edges", "program": "VASP 6.6.1, with our DFT code for the band edges and the permittivity, and pydefect 0.10.1 for the correction", "known_error": "This sort of defect wasn't checked systematically, but donors' levels deeper than 0.1 eV were 0.4 eV from measured ones on average, and anion vacancies' 0.6 eV; formation energies were 0.5 eV off for Schottky and Frenkel pairs, nearly all in halides, and a like calculation of neutral oxygen vacancies was 0.8 eV off."}, "notes": ["Charges from +1 to −1 were calculated, in a supercell of 64 atoms whose images lie 10.2 Å apart. There, at one mean-value k-point, away from Γ, VASP relaxed six defect structures with PBEsol, and then, with r²SCAN+rVV10, the best at each charge that the defect held. A relaxation stops, often at its first step in the second functional, once it is predicted to gain under 4 meV more in the first or 8 meV in the second, and that gain is counted. One that runs out of steps may have up to 50 meV left. The size correction (after Kumagai and Oba) uses a static permittivity of 16 to 55 by axis.", "The remaining notes are on the crystal's structure and ground state.", "r²SCAN+rVV10 puts Cu's and Ag's filled d levels too high, so such a compound's gap is typically 0.6 to 1.1 eV too narrow, and can close."], "values": {"host_band_gap_eV": 1.21, "stable_charges": [0, -1], "transition_levels": [{"charges": "0/-1", "above_valence_band_eV": 0.02, "below_conduction_band_eV": 1.18, "kind": "shallow acceptor"}], "formation_energy_with_fermi_level_at_valence_band_top_eV": {"0": 0.54, "-1": 0.56}, "formation_energy_with_fermi_level_in_mid_gap_eV": -0.04, "growth_for_these_energies": {"favours_the_defect": "most", "chemical_potentials_from_elements_at_0_K_eV": {"Cu": -0.14}, "in_equilibrium_with": ["solid Cu₃Se₂ from the Materials Project", "solid Sb₂Se₃ from the Materials Project"]}, "opposite_growth": {"chemical_potentials_from_elements_at_0_K_eV": {"Cu": 0.0}, "in_equilibrium_with": ["elemental Cu"], "adds_to_formation_energy_eV": 0.14}}, "structure": {"cell": {"a": 6.347, "b": 3.969, "c": 14.923}, "sites": [["Cu", "4c", 0.2462, 0.25, 0.1716], ["Sb", "4c", 0.2749, 0.25, 0.9404], ["Se", "4c", 0.1213, 0.25, 0.3236], ["Se", "4c", 0.3756, 0.25, 0.5972]], "relaxed_in": "r²SCAN+rVV10", "starting_structure": "a calculated one from the Materials Project"}, "ground_state": {"method": "r²SCAN+rVV10", "program": "our DFT code", "energy_above_hull_meV_per_atom": 0, "magnetic_order": "none"}, "notes_on_the_results": {"notes": ["Aligned by the mean electrostatic potential, HSE06's valence-band top lies 0.41 eV below r²SCAN+rVV10's, and its conduction-band bottom 0.09 eV above r²SCAN+rVV10's, whose gap is 0.70 eV with the supercell's settings. These values leave out spin–orbit coupling, which narrows the ground state's gap by 0.04 eV. Unless it is said below, a deep level stays put while those edges move, so its depth changes by that edge's shift.", "The level (0/−1) is shallow: no deeper state of its hole was found by a search that began in PBEsol, and a hydrogen-like model with a calculated band mass of 1.2 free-electron masses binds it by roughly 0.024 eV.", "At a charge of −1, its 4 nearest Se (at first 2.40 Å away) move about 0.05 Å inwards.", "With the Fermi level less than 0.64 eV below the conduction-band bottom its energy is below zero, so it would form until it had pushed the Fermi level back."]}, "run_times": {"this_property": ["Our DFT code, r²SCAN single point, 2 runs (16 atoms): 11 s (24 k-points) and 31 s (112 k-points) on 4 vCPUs (AMD EPYC).", "Our DFT code, r²SCAN single point with band energies, 3 runs (16 atoms, 72 k-points): from 9 s (bands at 32 k-points) to 17 s (bands at 95 k-points) on 16 vCPUs (AMD EPYC), summing to 36 s.", "Our DFT code, r²SCAN single point with band energies, 2 runs (16 atoms): 22 s (72 k-points, bands at 6 k-points) and 24 s (64 k-points, bands at 4 k-points) on 4 vCPUs (AMD EPYC).", "Our DFT code, HSE06 single point with band energies (16 atoms, 64 k-points, bands at 3 k-points): 3.3 min on 32 vCPUs (AMD EPYC).", "Our DFT code, HSE06 single point (16 atoms, 64 k-points): 2.2 min on 32 vCPUs (AMD EPYC).", "Our DFT code, r²SCAN DFPT Γ-point phonons, permittivity and Born charges with their ground state (16 atoms, 72 k-points, 200-point k-mesh for the density and further k-points of its own for the field's response): 6.0 min on 16 vCPUs (AMD EPYC).", "pydefect, finite-size charge corrections, 5 runs: 3 s each on 4 vCPUs (AMD EPYC), summing to 15 s.", "Its runs, timed or not, include those on the perfect crystal, and any on an element, but not those behind its hull of competing phases."]}}